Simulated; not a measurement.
{"formula": "NiIr4ZnGa2", "space_group": "P4/mmm", "property": "magnetic moments under pressure", "method": {"name": "r²SCAN, from cells of slightly less and more volume with the shape and atoms relaxed, at 0 K", "program": "dft", "known_error": "In our tests of r²SCAN on three strongly magnetic metals, the net moment's fall with pressure was within 12% of the measured one in two of them, but three times too small in YFe₂, and in 29 crystals whose d ln m/d ln V was 1 or more, another meta-GGA found no magnetic order in half, and typically differed by a factor of two in the rest."}, "notes": ["The values leave out spin–orbit coupling.", "The remaining notes are on the crystal's structure and ground state.", "r²SCAN can give a metal moments that are too large, or that the real one lacks, and can choose the wrong order."], "values": {"log_moment_slope_with_log_volume": 0.78, "hydrostatic_bulk_modulus_GPa": 253}, "structure": {"cell": {"a": 4.238, "c": 5.974}, "sites": [["Ni", "1a", 0, 0, 0], ["Ir", "4i", 0, 0.5, 0.2454], ["Zn", "1d", 0.5, 0.5, 0.5], ["Ga", "1b", 0, 0, 0.5], ["Ga", "1c", 0.5, 0.5, 0]], "relaxed_in": "r²SCAN", "starting_structure": "a calculated one from the Open Quantum Materials Database"}, "ground_state": {"method": "r²SCAN", "program": "dft", "energy_above_hull_meV_per_atom": 19, "magnetic_order": "ferromagnetic"}, "notes_on_the_results": {"notes": ["With 2% less and more volume (steps of 0.02 in ln V), and the shape and atoms relaxed, in the same magnetic order, the pressure changes by +5.31 and −4.81 GPa, which is a bulk modulus of 253 GPa. Each 1% of volume changes a by 0.33% and c by 0.34%.", "The integral of the spin density's size, which is 0.30 μB per atom, changes by −1.61% when squeezed and by +1.50% when stretched, so d ln m/d ln V is 0.78. The net moment changes by −0.026 and +0.023 μB per formula unit."]}, "run_times": {"this_property": ["r²SCAN relaxation in a fixed cell, 5 runs (8 atoms, 810 k-points, spin-polarised): from 14 s (1 step) to 25 s (3 steps) on 16 vCPUs (Intel Xeon), summing to 1.7 min."]}}